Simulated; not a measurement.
{"formula": "ZnSnGe2Cl8", "space_group": "P-1", "property": "band gap", "method": {"name": "HSE06, without phonons or spin–orbit coupling, but for the values that name the coupling", "program": "dft", "known_error": "In our tests on 31 oxides and halides of Zn, Cd, Ga, In, Ge, Sn or Sb, HSE06's gap was nearly always narrower than the measured one, by 0.55 eV on average."}, "notes": ["HSE06's band edges were sought on its k-mesh, at points where the ground state's bands lie at or near their edges, and where its own levels pointed to a narrower gap. So a place that symmetry doesn't fix is usually taken from those bands, and is only rough.", "The change that spin–orbit coupling makes to the gap is from HSE06 made self-consistent with it.", "Coordinates of k are in the reciprocal axes of the conventional cell."], "caution": "The crystal's structure or ground state is in some doubt; see the notes after the results.", "values": {"band_gap_eV": 3.79, "gap_type": "indirect", "valence_top_at": "near k = (0, 0.17, 0.29)", "conduction_bottom_at": "near k = (0.12, 0.43, −0.14)", "least_direct_gap_eV": 4.02, "least_direct_gap_at": "Γ", "band_gap_with_spin_orbit_eV": 3.74, "least_direct_gap_with_spin_orbit_eV": 3.97}, "structure": {"cell": {"a": 5.844, "b": 6.89, "c": 7.803, "alpha": 89.08, "beta": 95.66, "gamma": 86.58}, "sites": [["Zn", "1a", 0, 0, 0], ["Sn", "1b", 0, 0, 0.5], ["Ge", "2i", 0.4761, 0.4081, 0.77], ["Cl", "2i", 0.203, 0.8188, 0.8066], ["Cl", "2i", 0.1986, 0.3029, 0.9411], ["Cl", "2i", 0.2572, 0.3493, 0.5102], ["Cl", "2i", 0.3131, 0.9113, 0.2477]], "relaxed_in": "r²SCAN+rVV10", "starting_structure": "a calculated one from the Alexandria database"}, "ground_state": {"method": "r²SCAN+rVV10", "program": "dft", "energy_above_hull_meV_per_atom": 72, "band_gap_eV": 3.19, "band_gap_with_spin_orbit_eV": 3.14, "magnetic_order": "none"}, "notes_on_the_results": {"notes": ["The remaining notes are on the crystal's structure and ground state.", "The crystal's relaxation moved far from the starting structure."]}, "run_times": {"this_property": ["HSE06 single point with band energies, 2 runs (12 atoms): 12 s (12 k-points, bands at 2 k-points) and 24 s (24 k-points, bands at 9 k-points) on 16 vCPUs (Intel Xeon).", "HSE06+SOC single point with band energies (12 atoms, 12 k-points, bands at 2 k-points): 78 s on 16 vCPUs (Intel Xeon).", "Together these used 30 vCPU-minutes."]}}